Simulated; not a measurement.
{"formula": "Na3B3O4(OH)4", "space_group": "Cc", "property": "infrared spectrum", "method": {"name": "r²SCAN, from the harmonic vibrations at Γ and the Born charges", "program": "dft", "known_error": "In our tests of r²SCAN on 200 measured infrared and Raman lines of 41 crystals, half of the frequencies were within 1.6% and nine in ten within 7%, soft ones worst, but no intensity was compared with a measurement."}, "notes": ["By symmetry, the optical modes are 52A′ + 53A″, seen in both Raman and infrared spectra.", "Only a few kinds of bond are examined in naming a mode's motion, so it may also stretch others.", "The lines are at their harmonic, transverse frequencies. Stability away from Γ wasn't calculated. Intensities are areas, averaged over directions and for a mole of the formula as it's written. A relative one has the largest as 100. Brackets give the direction of the field that is absorbed. Only the main shares of the kinetic energy are given.", "The remaining notes are on the crystal's structure and ground state.", "The gap in r²SCAN is typically 20 to 30% too narrow, by our tests."], "caution": "Some of these results are doubtful; see the notes after them.", "values": {"infrared_active_lines": 105, "strongest_line_cm-1": 2892, "its_intensity_km_per_mol": 1948, "total_intensity_km_per_mol": 15467, "highest_polar_longitudinal_frequency_cm-1": 3456, "lines": [{"frequency_cm-1": 70, "symmetry": "A″ (∥ b)", "relative_intensity": 0, "raman_active": true, "kinetic_energy": "O 77%", "motion": "turns H₄B₃O₈ groups"}, {"frequency_cm-1": 82, "symmetry": "A′ (⊥ b)", "relative_intensity": 1, "raman_active": true, "kinetic_energy": "Na 74%, O 24%"}, {"frequency_cm-1": 91, "symmetry": "A″ (∥ b)", "relative_intensity": 2, "raman_active": true, "kinetic_energy": "Na 74%, O 23%"}, {"frequency_cm-1": 92, "symmetry": "A′ (⊥ b)", "relative_intensity": 3, "raman_active": true, "kinetic_energy": "Na 71%, O 25%"}, {"frequency_cm-1": 115, "symmetry": "A′ (⊥ b)", "relative_intensity": 0, "raman_active": true, "kinetic_energy": "O 63%, Na 28%"}, {"frequency_cm-1": 116, "symmetry": "A″ (∥ b)", "relative_intensity": 0, "raman_active": true, "kinetic_energy": "Na 83%, O 16%"}, {"frequency_cm-1": 127, "symmetry": "A″ (∥ b)", "relative_intensity": 0, "raman_active": true, "kinetic_energy": "Na 58%, O 37%"}, {"frequency_cm-1": 128, "symmetry": "A′ (⊥ b)", "relative_intensity": 0, "raman_active": true, "kinetic_energy": "Na 54%, O 43%"}, {"frequency_cm-1": 135, "symmetry": "A″ (∥ b)", "relative_intensity": 0, "raman_active": true, "kinetic_energy": "Na 48%, O 43%"}, {"frequency_cm-1": 142, "symmetry": "A′ (⊥ b)", "relative_intensity": 0, "raman_active": true, "kinetic_energy": "O 50%, Na 41%"}, {"frequency_cm-1": 143, "symmetry": "A′ (⊥ b)", "relative_intensity": 1, "raman_active": true, "kinetic_energy": "Na 54%, O 40%"}, {"frequency_cm-1": 147, "symmetry": "A″ (∥ b)", "relative_intensity": 1, "raman_active": true, "kinetic_energy": "O 60%, Na 32%"}, {"frequency_cm-1": 157, "symmetry": "A′ (⊥ b)", "relative_intensity": 0, "raman_active": true, "kinetic_energy": "O 64%, Na 27%", "motion": "turns H₄B₃O₈ groups"}, {"frequency_cm-1": 161, "symmetry": "A″ (∥ b)", "relative_intensity": 0, "raman_active": true, "kinetic_energy": "O 56%, Na 31%"}, {"frequency_cm-1": 165, "symmetry": "A′ (⊥ b)", "relative_intensity": 4, "raman_active": true, "kinetic_energy": "O 56%, Na 37%"}, {"frequency_cm-1": 177, "symmetry": "A″ (∥ b)", "relative_intensity": 2, "raman_active": true, "kinetic_energy": "O 62%, Na 26%"}, {"frequency_cm-1": 182, "symmetry": "A″ (∥ b)", "relative_intensity": 0, "raman_active": true, "kinetic_energy": "Na 63%, O 33%"}, {"frequency_cm-1": 183, "symmetry": "A′ (⊥ b)", "relative_intensity": 0, "raman_active": true, "kinetic_energy": "Na 51%, O 46%"}, {"frequency_cm-1": 189, "symmetry": "A′ (⊥ b)", "relative_intensity": 3, "raman_active": true, "kinetic_energy": "Na 79%, O 18%"}, {"frequency_cm-1": 199, "symmetry": "A″ (∥ b)", "relative_intensity": 0, "raman_active": true, "kinetic_energy": "Na 50%, O 46%"}, {"frequency_cm-1": 202, "symmetry": "A″ (∥ b)", "relative_intensity": 0, "raman_active": true, "kinetic_energy": "Na 63%, O 28%"}, {"frequency_cm-1": 208, "symmetry": "A′ (⊥ b)", "relative_intensity": 2, "raman_active": true, "kinetic_energy": "O 50%, Na 46%"}, {"frequency_cm-1": 224, "symmetry": "A′ (⊥ b)", "relative_intensity": 3, "raman_active": true, "kinetic_energy": "Na 67%, O 31%"}, {"frequency_cm-1": 228, "symmetry": "A″ (∥ b)", "relative_intensity": 3, "raman_active": true, "kinetic_energy": "O 47%, Na 46%"}, {"frequency_cm-1": 229, "symmetry": "A″ (∥ b)", "relative_intensity": 0, "raman_active": true, "kinetic_energy": "Na 73%, O 23%"}, {"frequency_cm-1": 232, "symmetry": "A′ (⊥ b)", "relative_intensity": 3, "raman_active": true, "kinetic_energy": "Na 58%, O 38%"}, {"frequency_cm-1": 239, "symmetry": "A″ (∥ b)", "relative_intensity": 1, "raman_active": true, "kinetic_energy": "Na 49%, O 46%"}, {"frequency_cm-1": 246, "symmetry": "A′ (⊥ b)", "relative_intensity": 1, "raman_active": true, "kinetic_energy": "Na 57%, O 37%"}, {"frequency_cm-1": 254, "symmetry": "A″ (∥ b)", "relative_intensity": 0, "raman_active": true, "kinetic_energy": "Na 62%, O 36%"}, {"frequency_cm-1": 260, "symmetry": "A′ (⊥ b)", "relative_intensity": 1, "raman_active": true, "kinetic_energy": "O 59%, Na 32%"}, {"frequency_cm-1": 274, "symmetry": "A″ (∥ b)", "relative_intensity": 3, "raman_active": true, "kinetic_energy": "Na 61%, O 35%"}, {"frequency_cm-1": 282, "symmetry": "A′ (⊥ b)", "relative_intensity": 6, "raman_active": true, "kinetic_energy": "Na 48%, O 46%"}, {"frequency_cm-1": 283, "symmetry": "A″ (∥ b)", "relative_intensity": 0, "raman_active": true, "kinetic_energy": "O 78%", "motion": "bends H₄B₃O₈ groups"}, {"frequency_cm-1": 328, "symmetry": "A″ (∥ b)", "relative_intensity": 0, "raman_active": true, "kinetic_energy": "O 85%", "motion": "bends H₄B₃O₈ groups"}, {"frequency_cm-1": 350, "symmetry": "A″ (∥ b)", "relative_intensity": 0, "raman_active": true, "kinetic_energy": "O 92%", "motion": "bends H₄B₃O₈ groups"}, {"frequency_cm-1": 354, "symmetry": "A′ (⊥ b)", "relative_intensity": 1, "raman_active": true, "kinetic_energy": "O 89%", "motion": "bends H₄B₃O₈ groups"}, {"frequency_cm-1": 375, "symmetry": "A′ (⊥ b)", "relative_intensity": 0, "raman_active": true, "kinetic_energy": "O 91%", "motion": "bends H₄B₃O₈ groups"}, {"frequency_cm-1": 379, "symmetry": "A″ (∥ b)", "relative_intensity": 0, "raman_active": true, "kinetic_energy": "O 88%", "motion": "bends H₄B₃O₈ groups"}, {"frequency_cm-1": 380, "symmetry": "A′ (⊥ b)", "relative_intensity": 0, "raman_active": true, "kinetic_energy": "O 87%", "motion": "bends H₄B₃O₈ groups"}, {"frequency_cm-1": 393, "symmetry": "A″ (∥ b)", "relative_intensity": 0, "raman_active": true, "kinetic_energy": "O 90%", "motion": "bends H₄B₃O₈ groups"}, {"frequency_cm-1": 400, "symmetry": "A′ (⊥ b)", "relative_intensity": 0, "raman_active": true, "kinetic_energy": "O 87%", "motion": "bends H₄B₃O₈ groups"}, {"frequency_cm-1": 409, "symmetry": "A″ (∥ b)", "relative_intensity": 0, "raman_active": true, "kinetic_energy": "O 90%", "motion": "bends H₄B₃O₈ groups"}, {"frequency_cm-1": 428, "symmetry": "A′ (⊥ b)", "relative_intensity": 3, "raman_active": true, "kinetic_energy": "O 90%", "motion": "bends H₄B₃O₈ groups"}, {"frequency_cm-1": 439, "symmetry": "A′ (⊥ b)", "relative_intensity": 1, "raman_active": true, "kinetic_energy": "O 85%", "motion": "bends H₄B₃O₈ groups"}, {"frequency_cm-1": 463, "symmetry": "A″ (∥ b)", "relative_intensity": 0, "raman_active": true, "kinetic_energy": "O 89%", "motion": "bends H₄B₃O₈ groups"}, {"frequency_cm-1": 480, "symmetry": "A′ (⊥ b)", "relative_intensity": 0, "raman_active": true, "kinetic_energy": "O 85%", "motion": "bends H₄B₃O₈ groups"}, {"frequency_cm-1": 494, "symmetry": "A″ (∥ b)", "relative_intensity": 0, "raman_active": true, "kinetic_energy": "O 81%, B 16%", "motion": "bends H₄B₃O₈ groups"}, {"frequency_cm-1": 521, "symmetry": "A′ (⊥ b)", "relative_intensity": 0, "raman_active": true, "kinetic_energy": "O 86%", "motion": "bends H₄B₃O₈ groups"}, {"frequency_cm-1": 528, "symmetry": "A″ (∥ b)", "relative_intensity": 0, "raman_active": true, "kinetic_energy": "O 87%", "motion": "bends H₄B₃O₈ groups"}, {"frequency_cm-1": 542, "symmetry": "A′ (⊥ b)", "relative_intensity": 0, "raman_active": true, "kinetic_energy": "O 84%", "motion": "bends H₄B₃O₈ groups"}, {"frequency_cm-1": 556, "symmetry": "A″ (∥ b)", "relative_intensity": 0, "raman_active": true, "kinetic_energy": "O 85%", "motion": "bends H₄B₃O₈ groups"}, {"frequency_cm-1": 581, "symmetry": "A′ (⊥ b)", "relative_intensity": 0, "raman_active": true, "kinetic_energy": "O 90%", "motion": "bends H₄B₃O₈ groups"}, {"frequency_cm-1": 588, "symmetry": "A″ (∥ b)", "relative_intensity": 0, "raman_active": true, "kinetic_energy": "O 84%", "motion": "bends H₄B₃O₈ groups"}, {"frequency_cm-1": 621, "symmetry": "A″ (∥ b)", "relative_intensity": 0, "raman_active": true, "kinetic_energy": "O 85%", "motion": "bends H₄B₃O₈ groups"}, {"frequency_cm-1": 631, "symmetry": "A′ (⊥ b)", "relative_intensity": 0, "raman_active": true, "kinetic_energy": "O 58%, B 37%", "motion": "bends H₄B₃O₈ groups"}, {"frequency_cm-1": 636, "symmetry": "A″ (∥ b)", "relative_intensity": 0, "raman_active": true, "kinetic_energy": "O 60%, B 36%", "motion": "bends H₄B₃O₈ groups"}, {"frequency_cm-1": 638, "symmetry": "A′ (⊥ b)", "relative_intensity": 0, "raman_active": true, "kinetic_energy": "O 84%"}, {"frequency_cm-1": 701, "symmetry": "A′ (⊥ b)", "relative_intensity": 5, "raman_active": true, "kinetic_energy": "B 77%, O 23%", "motion": "bends H₄B₃O₈ groups"}, {"frequency_cm-1": 729, "symmetry": "A′ (⊥ b)", "relative_intensity": 0, "raman_active": true, "kinetic_energy": "O 98%"}, {"frequency_cm-1": 731, "symmetry": "A″ (∥ b)", "relative_intensity": 1, "raman_active": true, "kinetic_energy": "O 94%"}, {"frequency_cm-1": 733, "symmetry": "A″ (∥ b)", "relative_intensity": 0, "raman_active": true, "kinetic_energy": "B 74%, O 25%", "motion": "bends H₄B₃O₈ groups"}, {"frequency_cm-1": 789, "symmetry": "A′ (⊥ b)", "relative_intensity": 7, "raman_active": true, "kinetic_energy": "H 48%, O 30%, B 22%"}, {"frequency_cm-1": 802, "symmetry": "A″ (∥ b)", "relative_intensity": 0, "raman_active": true, "kinetic_energy": "O 66%, B 25%", "motion": "stretches B–O"}, {"frequency_cm-1": 818, "symmetry": "A′ (⊥ b)", "relative_intensity": 11, "raman_active": true, "kinetic_energy": "O 46%, H 41%", "motion": "stretches B–O"}, {"frequency_cm-1": 840, "symmetry": "A″ (∥ b)", "relative_intensity": 2, "raman_active": true, "kinetic_energy": "H 86%", "motion": "bends H₄B₃O₈ groups"}, {"frequency_cm-1": 875, "symmetry": "A″ (∥ b)", "relative_intensity": 26, "raman_active": true, "kinetic_energy": "B 36%, O 33%, H 31%", "motion": "stretches B–O"}, {"frequency_cm-1": 877, "symmetry": "A′ (⊥ b)", "relative_intensity": 21, "raman_active": true, "kinetic_energy": "B 46%, O 42%", "motion": "stretches B–O"}, {"frequency_cm-1": 885, "symmetry": "A″ (∥ b)", "relative_intensity": 3, "raman_active": true, "kinetic_energy": "B 43%, H 29%, O 28%", "motion": "stretches B–O antisymmetrically"}, {"frequency_cm-1": 901, "symmetry": "A′ (⊥ b)", "relative_intensity": 3, "raman_active": true, "kinetic_energy": "H 75%, B 16%", "motion": "bends H₄B₃O₈ groups"}, {"frequency_cm-1": 913, "symmetry": "A′ (⊥ b)", "relative_intensity": 6, "raman_active": true, "kinetic_energy": "B 54%, O 33%", "motion": "stretches B–O antisymmetrically"}, {"frequency_cm-1": 925, "symmetry": "A″ (∥ b)", "relative_intensity": 2, "raman_active": true, "kinetic_energy": "H 48%, B 30%, O 21%"}, {"frequency_cm-1": 932, "symmetry": "A′ (⊥ b)", "relative_intensity": 20, "raman_active": true, "kinetic_energy": "B 41%, H 30%, O 29%", "motion": "stretches B–O antisymmetrically"}, {"frequency_cm-1": 953, "symmetry": "A″ (∥ b)", "relative_intensity": 9, "raman_active": true, "kinetic_energy": "H 56%, B 26%, O 17%", "motion": "bends H₄B₃O₈ groups"}, {"frequency_cm-1": 957, "symmetry": "A′ (⊥ b)", "relative_intensity": 11, "raman_active": true, "kinetic_energy": "H 67%, O 17%, B 15%", "motion": "bends H₄B₃O₈ groups"}, {"frequency_cm-1": 958, "symmetry": "A″ (∥ b)", "relative_intensity": 4, "raman_active": true, "kinetic_energy": "B 46%, H 30%, O 24%", "motion": "stretches B–O antisymmetrically"}, {"frequency_cm-1": 973, "symmetry": "A′ (⊥ b)", "relative_intensity": 29, "raman_active": true, "kinetic_energy": "B 64%, O 32%", "motion": "stretches B–O antisymmetrically"}, {"frequency_cm-1": 1010, "symmetry": "A″ (∥ b)", "relative_intensity": 6, "raman_active": true, "kinetic_energy": "B 52%, O 44%", "motion": "stretches B–O antisymmetrically"}, {"frequency_cm-1": 1028, "symmetry": "A″ (∥ b)", "relative_intensity": 4, "raman_active": true, "kinetic_energy": "B 50%, O 28%, H 21%", "motion": "stretches B–O antisymmetrically"}, {"frequency_cm-1": 1028, "symmetry": "A′ (⊥ b)", "relative_intensity": 28, "raman_active": true, "kinetic_energy": "O 38%, B 35%, H 26%", "motion": "stretches B–O antisymmetrically"}, {"frequency_cm-1": 1036, "symmetry": "A″ (∥ b)", "relative_intensity": 31, "raman_active": true, "kinetic_energy": "B 47%, O 45%", "motion": "stretches B–O antisymmetrically"}, {"frequency_cm-1": 1039, "symmetry": "A′ (⊥ b)", "relative_intensity": 8, "raman_active": true, "kinetic_energy": "O 47%, B 42%", "motion": "stretches B–O antisymmetrically"}, {"frequency_cm-1": 1063, "symmetry": "A″ (∥ b)", "relative_intensity": 3, "raman_active": true, "kinetic_energy": "B 56%, O 33%", "motion": "stretches B–O antisymmetrically"}, {"frequency_cm-1": 1073, "symmetry": "A′ (⊥ b)", "relative_intensity": 3, "raman_active": true, "kinetic_energy": "B 57%, O 23%, H 21%", "motion": "stretches B–O"}, {"frequency_cm-1": 1102, "symmetry": "A″ (∥ b)", "relative_intensity": 3, "raman_active": true, "kinetic_energy": "H 89%", "motion": "bends H₄B₃O₈ groups"}, {"frequency_cm-1": 1108, "symmetry": "A′ (⊥ b)", "relative_intensity": 1, "raman_active": true, "kinetic_energy": "H 79%", "motion": "bends H₄B₃O₈ groups"}, {"frequency_cm-1": 1213, "symmetry": "A′ (⊥ b)", "relative_intensity": 32, "raman_active": true, "kinetic_energy": "H 49%, B 36%, O 15%"}, {"frequency_cm-1": 1229, "symmetry": "A″ (∥ b)", "relative_intensity": 1, "raman_active": true, "kinetic_energy": "B 44%, H 34%, O 22%", "motion": "stretches B–O"}, {"frequency_cm-1": 1261, "symmetry": "A″ (∥ b)", "relative_intensity": 7, "raman_active": true, "kinetic_energy": "H 57%, B 29%", "motion": "bends H₄B₃O₈ groups"}, {"frequency_cm-1": 1263, "symmetry": "A′ (⊥ b)", "relative_intensity": 21, "raman_active": true, "kinetic_energy": "H 83%", "motion": "bends H₄B₃O₈ groups"}, {"frequency_cm-1": 1281, "symmetry": "A″ (∥ b)", "relative_intensity": 0, "raman_active": true, "kinetic_energy": "H 81%", "motion": "bends H₄B₃O₈ groups"}, {"frequency_cm-1": 1302, "symmetry": "A″ (∥ b)", "relative_intensity": 8, "raman_active": true, "kinetic_energy": "H 74%, B 18%", "motion": "bends H₄B₃O₈ groups"}, {"frequency_cm-1": 1303, "symmetry": "A′ (⊥ b)", "relative_intensity": 13, "raman_active": true, "kinetic_energy": "H 47%, B 36%, O 16%"}, {"frequency_cm-1": 1313, "symmetry": "A′ (⊥ b)", "relative_intensity": 0, "raman_active": true, "kinetic_energy": "H 70%, B 21%", "motion": "bends H₄B₃O₈ groups"}, {"frequency_cm-1": 1356, "symmetry": "A′ (⊥ b)", "relative_intensity": 7, "raman_active": true, "kinetic_energy": "H 57%, B 31%", "motion": "bends H₄B₃O₈ groups"}, {"frequency_cm-1": 1360, "symmetry": "A″ (∥ b)", "relative_intensity": 17, "raman_active": true, "kinetic_energy": "H 74%, B 16%", "motion": "bends H₄B₃O₈ groups"}, {"frequency_cm-1": 1397, "symmetry": "A′ (⊥ b)", "relative_intensity": 0, "raman_active": true, "kinetic_energy": "B 54%, H 25%, O 21%", "motion": "stretches B–O"}, {"frequency_cm-1": 1418, "symmetry": "A″ (∥ b)", "relative_intensity": 34, "raman_active": true, "kinetic_energy": "B 64%, O 22%", "motion": "stretches B–O"}, {"frequency_cm-1": 2892, "symmetry": "A′ (⊥ b)", "relative_intensity": 100, "raman_active": true, "kinetic_energy": "H 93%", "motion": "stretches O–H"}, {"frequency_cm-1": 2892, "symmetry": "A″ (∥ b)", "relative_intensity": 27, "raman_active": true, "kinetic_energy": "H 93%", "motion": "stretches O–H"}, {"frequency_cm-1": 3252, "symmetry": "A′ (⊥ b)", "relative_intensity": 78, "raman_active": true, "kinetic_energy": "H 94%", "motion": "stretches O–H"}, {"frequency_cm-1": 3257, "symmetry": "A″ (∥ b)", "relative_intensity": 4, "raman_active": true, "kinetic_energy": "H 94%", "motion": "stretches O–H"}, {"frequency_cm-1": 3286, "symmetry": "A″ (∥ b)", "relative_intensity": 36, "raman_active": true, "kinetic_energy": "H 94%", "motion": "stretches O–H"}, {"frequency_cm-1": 3291, "symmetry": "A′ (⊥ b)", "relative_intensity": 43, "raman_active": true, "kinetic_energy": "H 94%", "motion": "stretches O–H"}, {"frequency_cm-1": 3418, "symmetry": "A′ (⊥ b)", "relative_intensity": 28, "raman_active": true, "kinetic_energy": "H 94%", "motion": "stretches O–H"}, {"frequency_cm-1": 3444, "symmetry": "A″ (∥ b)", "relative_intensity": 29, "raman_active": true, "kinetic_energy": "H 94%", "motion": "stretches O–H"}]}, "structure": {"cell": {"a": 12.804, "b": 7.696, "c": 6.932, "beta": 98.44}, "sites": [["Na", "4a", 0, 0.0122, 0], ["Na", "4a", 0.09, 0.4079, 0.4232], ["Na", "4a", 0.3447, 0.0905, 0.5342], ["H", "4a", 0.0459, 0.2728, 0.8571], ["H", "4a", 0.1473, 0.0405, 0.3159], ["H", "4a", 0.206, 0.2256, 0.8372], ["H", "4a", 0.3812, 0.2492, 0.8915], ["B", "4a", 0.1977, 0.2181, 0.1355], ["B", "4a", 0.2868, 0.4874, 0.6909], ["B", "4a", 0.3973, 0.2387, 0.1906], ["O", "4a", 0.1187, 0.1465, 0.2502], ["O", "4a", 0.1616, 0.1682, 0.9273], ["O", "4a", 0.1956, 0.4109, 0.1528], ["O", "4a", 0.2811, 0.3139, 0.7], ["O", "4a", 0.3003, 0.1469, 0.2062], ["O", "4a", 0.3846, 0.4294, 0.2186], ["O", "4a", 0.4352, 0.2119, 1.0004], ["O", "4a", 0.4769, 0.1684, 0.3455]], "relaxed_in": "r²SCAN", "starting_structure": "a measured one from the Crystallography Open Database"}, "ground_state": {"method": "r²SCAN", "program": "dft", "energy_above_hull_meV_per_atom": 1, "magnetic_order": "none"}, "notes_on_the_results": {"notes": ["The Born charges, as means over directions and each element's atoms, are 1.08 for Na, 0.63 for H, 2.10 for B and −1.51 for O. A line's dipole needn't follow from the mean Born charges, since their principal values run from 0.23 to 1.57 for H, from 0.58 to 2.86 for B and from −2.44 to −0.86 for O.", "A proton lies in a short hydrogen bond, which harmonic vibrations describe poorly."]}, "run_times": {"this_property": ["r²SCAN DFPT Γ-point phonons, permittivity and Born charges with their ground state (36 atoms, 30 k-points, further k-points of its own for the field's response): 2.3 min on 16 vCPUs (Intel Xeon)."]}}